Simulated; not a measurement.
{"material": "amorphous Sn₃₇Zn₃₄Si₂₉ oxide", "family": "amorphous oxide semiconductors", "design": {"base": "Zn", "second": "Sn", "second_percent": 37, "third": "Si", "third_percent": 29, "fourth": null, "fourth_percent": 0}, "nominal_atomic_percent": {"O": 62.41, "Si": 10.9, "Sn": 13.91, "Zn": 12.78}, "method": "One cell of this glass, which learned potentials quenched from the melt and DFT then relaxed. One cell's values scatter about the glass's. Springs kept the hot anions from pairing. So fast a quench leaves more disorder than a real glass has, and the composition may really crystallise or unmix. VASP then calculated the cells in r²SCAN+rVV10 at one k-point, without spin. A cell counts as relaxed if no force is over 0.15 eV/Å. A learned potential proposes how the ions follow a strain or a field, and directions in which it slides are pinned. That can leave one cell's modulus a fifth too high. The moduli are Voigt's averages, an upper bound. Neighbours are counted within 1.32 times the cation's usual distance to its three nearest anions, and their means are over the cations. The mean bond length averages each kind of bond's median. The formation energy is from the elements' crystals and molecules, whose runs had their own cutoff and k-meshes, with no correction. The electrons' responses are plain r²SCAN's. ε∞ is from our DFT code, by perturbation theory on a 3×3×3 mesh, with the cells as VASP had relaxed them. The ions' part of κ is VASP's, with Born charges from a finite field at one k-point. The spectrum is VASP's, of independent electrons on a 3×3×3 mesh, with the empty bands raised by HSE06's shift. Tauc's line is fitted where α is 30,000 to 200,000 per cm, and no gap is given where it ends well below the cells' lowest transitions. The index is at 633 nm, from our DFT code's ε∞, with that spectrum's dispersion.", "check_against_measurements": {"summary": "Against measurements on dense films and bulk glasses of oxides and oxynitrides, this method's mean error, and its root-mean-square error in a change, were: density 1% low and 5% (45 cases); Young's modulus 18% low and 21% (29 cases); index 1% high and 3% (34 cases); dielectric constant κ 3% low and 37% (76 cases); Tauc gap 13% low and 23% (31 cases, and 1 with no value). Over amorphous materials of all sorts, they were 1% high and 2% for 50 bond lengths, and 1% high and 13% for 53 coordination numbers. No formation energy or thermal conductivity was compared. Those cases had ε∞ from VASP's finite field at one k-point, so the index and κ with our DFT code's ε∞ haven't been compared with measurements.", "properties": {"density": {"bar": "met", "least_change_taken_as_resolved": "12%"}, "Young's modulus": {"bar": "missed, with an error in a change of 21% (23% among films), against a bar of 11% and 64% for predicting no change", "least_change_taken_as_resolved": "26%"}, "refractive index": {"bar": "missed, with an error in a change of 4.1% among films, against a bar of 3.5% and 19% for predicting no change", "least_change_taken_as_resolved": "7%"}, "dielectric constant κ": {"bar": "missed, with an error in a change of 37% (45% among films), against a bar of 15% and 90% for predicting no change", "least_change_taken_as_resolved": "57%"}, "mean bond length": {"bar": "missed, with an error in a change of 2.7% among films, against a bar of 2% and 22% for predicting no change", "least_change_taken_as_resolved": "4%"}, "mean coordination number": {"bar": "missed, with an error in a change of 13% (15% among films), against a bar of 10% and 69% for predicting no change", "least_change_taken_as_resolved": "17%"}}}, "atoms_in_the_cell": {"O": 63, "Si": 11, "Sn": 14, "Zn": 13}, "density_g_per_cm3": 4.928, "youngs_modulus_gpa": 92.842, "mean_coordination": 4.632, "mean_bond_length_angstrom": 1.92, "formation_energy_ev_per_atom": -2.082, "static_dielectric_constant": 10.052, "refractive_index": 1.885, "bulk_modulus_gpa": 80.871, "shear_modulus_gpa": 35.472, "electronic_dielectric_constant": 3.441, "hse06_gap_between_levels_at_gamma_ev": 2.99, "failures": [], "structure_from_the_learned_potential": {"cubic_cell_side_angstrom": 10.917, "positions_angstrom": {"O": [[9.473, 10.493, 10.871], [6.574, 0.996, 3.28], [2.289, 2.651, 7.638], [6.894, 6.703, 2.246], [1.264, 10.768, 0.575], [9.945, 6.304, 8.84], [6.236, 2.328, 5.627], [3.309, 8.43, 1.743], [0.585, 7.867, 10.389], [5.228, 9.514, 3.1], [2.986, 8.993, 4.903], [0.313, 5.278, 0.109], [9.297, 2.387, 1.08], [0.421, 9.68, 5.958], [8.356, 7.862, 6.629], [4.432, 1.539, 7.38], [4.831, 9.919, 7.706], [9.105, 0.817, 8.684], [2.561, 0.062, 6.365], [0.594, 3.154, 5.948], [9.21, 5.349, 1.886], [3.377, 1.407, 9.769], [8.915, 0.645, 5.861], [9.948, 10.627, 2.84], [5.656, 8.86, 0.576], [3.552, 2.674, 2.091], [5.02, 5.547, 0.301], [5.964, 3.239, 9.406], [0.665, 4.097, 3.205], [9.701, 5.403, 6.203], [7.308, 9.558, 4.464], [5.564, 4.294, 3.718], [1.598, 0.585, 4.184], [2.816, 6.527, 10.007], [5.93, 7.268, 9.285], [7.459, 9.617, 9.3], [1.058, 9.089, 3.551], [3.11, 3.97, 10.207], [0.947, 2.313, 1.111], [3.297, 3.244, 4.812], [7.215, 0.927, 10.633], [8.245, 7.354, 10.596], [2.713, 5.435, 1.53], [8.55, 2.895, 7.157], [5.28, 10.855, 5.37], [1.475, 7.891, 7.616], [4.667, 7.103, 6.471], [7.487, 5.558, 7.348], [1.704, 5.239, 7.409], [9.515, 8.352, 4.165], [4.181, 0.108, 1.301], [8.5, 4.301, 10.087], [6.926, 0.696, 7.486], [10.062, 9.156, 8.262], [6.725, 3.525, 1.583], [4.502, 4.52, 7.274], [10.312, 8.227, 1.701], [1.231, 10.394, 8.499], [10.891, 3.702, 8.561], [7.644, 6.174, 4.66], [3.543, 9.514, 9.866], [8.683, 3.502, 3.891], [2.714, 5.971, 4.291]], "Si": [[6.137, 10.527, 3.984], [1.69, 9.994, 4.888], [3.431, 5.34, 0.082], [10.418, 9.062, 3.053], [0.559, 9.224, 7.516], [8.333, 6.317, 6.124], [1.077, 3.719, 7.431], [8.273, 0.012, 9.84], [5.717, 1.083, 6.501], [4.524, 9.506, 1.649], [8.44, 1.309, 7.279]], "Sn": [[4.143, 3.116, 8.723], [1.035, 6.436, 8.948], [7.341, 2.892, 10.766], [10.598, 3.911, 1.436], [6.414, 6.898, 0.337], [9.938, 6.75, 0.482], [3.151, 10.91, 8.342], [10.479, 0.762, 1.284], [2.721, 4.304, 3.157], [2.719, 1.349, 0.771], [5.488, 9.184, 9.415], [9.08, 4.509, 8.204], [2.171, 1.859, 5.607], [7.41, 4.838, 3.029]], "Zn": [[5.153, 3.941, 5.541], [2.651, 7.685, 3.448], [8.948, 9.555, 5.658], [10.283, 4.18, 4.76], [0.163, 9.751, 10.057], [4.479, 8.91, 6.062], [2.429, 8.289, 0.041], [3.135, 6.022, 6.207], [8.614, 7.909, 8.614], [7.67, 7.876, 3.613], [7.923, 1.893, 4.553], [5.418, 2.524, 2.696], [5.635, 6.079, 7.757]]}}, "structure_relaxed_by_dft": {"cubic_cell_side_angstrom": 10.886, "positions_angstrom": {"O": [[9.438, 10.464, 10.854], [6.575, 0.992, 3.256], [2.29, 2.627, 7.608], [6.882, 6.7, 2.238], [1.263, 10.701, 0.595], [9.938, 6.283, 8.828], [6.236, 2.332, 5.598], [3.31, 8.387, 1.747], [0.571, 7.867, 10.366], [5.251, 9.454, 3.101], [2.994, 8.978, 4.85], [0.335, 5.253, 0.115], [9.27, 2.36, 1.066], [0.427, 9.655, 5.905], [8.298, 7.848, 6.62], [4.452, 1.528, 7.387], [4.819, 9.879, 7.664], [9.074, 0.836, 8.688], [2.555, 0.081, 6.312], [0.571, 3.147, 5.94], [9.188, 5.327, 1.881], [3.363, 1.407, 9.754], [8.974, 0.658, 5.85], [9.888, 10.586, 2.866], [5.642, 8.834, 0.574], [3.549, 2.671, 2.069], [5.012, 5.512, 0.309], [5.945, 3.215, 9.397], [0.675, 4.066, 3.2], [9.687, 5.407, 6.192], [7.313, 9.551, 4.482], [5.522, 4.308, 3.706], [1.577, 0.588, 4.117], [2.826, 6.549, 9.988], [5.876, 7.251, 9.256], [7.431, 9.591, 9.272], [1.052, 9.048, 3.502], [3.069, 3.985, 10.159], [0.945, 2.28, 1.124], [3.304, 3.2, 4.788], [7.157, 0.918, 10.613], [8.215, 7.323, 10.546], [2.707, 5.442, 1.538], [8.519, 2.899, 7.145], [5.253, 10.84, 5.333], [1.486, 7.889, 7.596], [4.666, 7.075, 6.409], [7.471, 5.538, 7.341], [1.69, 5.21, 7.422], [9.502, 8.291, 4.186], [4.168, 0.099, 1.336], [8.456, 4.32, 10.079], [6.941, 0.66, 7.415], [10.019, 9.149, 8.192], [6.709, 3.516, 1.6], [4.476, 4.513, 7.259], [10.208, 8.197, 1.691], [1.217, 10.404, 8.448], [10.84, 3.634, 8.563], [7.616, 6.154, 4.65], [3.52, 9.511, 9.828], [8.665, 3.501, 3.877], [2.685, 5.935, 4.297]], "Si": [[6.136, 10.497, 3.97], [1.69, 9.965, 4.827], [3.418, 5.343, 0.082], [10.368, 9.012, 3.048], [0.562, 9.217, 7.468], [8.307, 6.303, 6.113], [1.063, 3.686, 7.438], [8.233, 0.015, 9.829], [5.71, 1.082, 6.468], [4.524, 9.462, 1.665], [8.448, 1.308, 7.258]], "Sn": [[4.128, 3.113, 8.707], [1.058, 6.44, 8.937], [7.327, 2.882, 10.758], [10.573, 3.888, 1.432], [6.395, 6.875, 0.328], [9.904, 6.713, 0.462], [3.143, 0.012, 8.295], [10.451, 0.734, 1.308], [2.734, 4.289, 3.147], [2.713, 1.325, 0.777], [5.461, 9.171, 9.387], [9.059, 4.5, 8.198], [2.12, 1.859, 5.559], [7.385, 4.835, 3.028]], "Zn": [[5.14, 3.934, 5.531], [2.637, 7.635, 3.434], [8.949, 9.531, 5.672], [10.258, 4.204, 4.743], [0.145, 9.747, 9.995], [4.486, 8.882, 6.012], [2.394, 8.326, 0.065], [3.119, 5.99, 6.201], [8.579, 7.894, 8.59], [7.645, 7.868, 3.61], [7.944, 1.869, 4.53], [5.4, 2.51, 2.719], [5.62, 6.072, 7.72]]}}, "run_times": ["r²SCAN response to a field in our DFT code, 4 runs (101 atoms): 27 to 34 s each on one H100."]}